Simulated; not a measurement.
{"formula": "Ce3Pu2O9", "space_group": "I-4m2", "property": "magnetic ordering temperature, exchange couplings and magnons", "method": {"name": "r²SCAN linear response, with a classical Monte Carlo", "program": "The DFT code and UppASD 6.0.2", "known_error": "Our tests had too few crystals with such spins to give its error, but a weak ferromagnet's temperature can be over ten times too high."}, "notes": ["These values belong to the calculated collinear order, which may well not be the real one, and another order would have others.", "Because of the f moments of Ce and Pu, none of the figures below is given as a value.", "The spins are turned slightly, with all the electrons free to relax, and the energy is mapped on E = −Σ J e·e over pairs of unit vectors, so a positive J favours parallel spins.", "The response is on a k-mesh of 486 points, with 152 empty bands and a smearing of 0.1 eV.", "The response leaves out the U with which the crystal was relaxed.", "The Curie–Weiss temperature is much rougher than an ordering temperature, and can have the wrong sign where couplings compete.", "An element's sites are numbered as they come in the structure.", "The remaining notes are on the crystal's structure and ground state.", "r²SCAN+U can choose the wrong magnetic order, or give one to a crystal that really has none."], "caution": "Some of these results are doubtful; see the notes after them.", "structure": {"cell": {"a": 3.874, "c": 27.298}, "sites": [["Ce", "2a", 0, 0, 0], ["Ce", "4e", 0, 0, 0.4014], ["Pu", "4e", 0, 0, 0.1955], ["O", "2c", 0, 0.5, 0.25], ["O", "4f", 0, 0.5, 0.0473], ["O", "4f", 0, 0.5, 0.1472], ["O", "4f", 0, 0.5, 0.5525], ["O", "4f", 0, 0.5, 0.656]], "relaxed_in": "r²SCAN+U (U = 1 eV on Ce and 1 eV on Pu)", "starting_structure": "a calculated one from the Alexandria database"}, "values": {"curie_temperature_K": null}, "ground_state": {"method": "r²SCAN+U", "program": "dft", "energy_above_hull_meV_per_atom": 76, "magnetic_order": "ferromagnetic", "kind_of_order_is_decided_in_this_method": false}, "notes_on_the_results": {"notes": ["An oxide or a halide without a gap is often a false metal, whose couplings can be far from the real crystal's.", "In this calculation it is a metal. Its spins are Ce2 0.28 and Pu 4.72 μB, with what they induce around them. Spin–orbit coupling is left out, and the functional describes the f moments of Ce and Pu badly, so what follows may be far from the truth.", "The chief couplings in meV, each with the first atom's number of such neighbours: Ce2–Pu +2.5 (4 at 3.81 Å); Ce2–Ce2 +5.0 (2 at 3.87 Å), +0.4 (2 at 3.87 Å), +0.34 (4 at 5.48 Å), +0.07 (4 at 6.63 Å); Pu–Pu +8.6 (2 at 3.87 Å), +3.5 (2 at 3.87 Å), +12.8 (1 at 4.05 Å), +3.7 (3 at 4.05 Å), +0.20 (4 at 6.81 Å), +0.02 (4 at 6.81 Å).", "All of one atom's couplings add up to: Ce2 +23.3, Pu +60.5 meV. The model fades them out between 7 and 14 Å, and each sum is of the faded ones, though the chief couplings are given whole. Pairs that the crystal's symmetry relates have different couplings in this order, which no Heisenberg model on a rigid lattice would give. The couplings are therefore averaged for all but the magnons, and then add up to: Ce2 +23.3, Pu +60.5 meV.", "In the model this order is stable against every small turn, so no spiral, canting or other order lies lower.", "In a classical Monte Carlo (UppASD) it orders at 126 K, against 204 K in mean field. Near its ordering temperature its more weakly coupled spins have lost most of their order, which loosens the ties among the rest. So that temperature is from a second Monte Carlo, on a larger sample that is shaped for the stiffness left there. It is only an estimate, and may be the temperature at which the order spreads across one of that sample's layers. Pairs with the small moments of Ce2 carry 41% of the couplings. Such moments change their size as they turn, which the model leaves out, so the temperatures are rough. The Curie–Weiss temperature is +197 K.", "Magnons, by UppASD's linear spin-wave theory without anisotropy: their band is 246 meV wide, and the stiffness D of ħω = Dq² is 61 meV Å², the geometric mean of three principal values that run from 25 to 99. That is an exchange stiffness A of 1.2 pJ/m. The higher magnons would be broadened by the electrons' spin flips.", "The remaining notes are on the crystal's structure and ground state.", "Another structure of this formula, one built by analogy in space group Cm, lies 45 meV per atom below the crystal.", "The ground state's moments on plutonium are the spins alone, without the orbital moments that spin–orbit coupling brings. The real moments on plutonium, and their order, may be quite different, or they may vanish.", "The magnetic order is undecided, since the lowest states are too close to rank with confidence.", "An order of the f orbitals shifts atoms by up to 0.02 Å, which is averaged out in the structure that is given.", "The crystal comes out as a metal with its U, which suits insulators: a U favours moments, and an order of charges or orbitals that would open a gap can be missed."]}, "run_times": {"this_property": ["r²SCAN single point (14 atoms, 100 k-points, spin-polarised, light settings): 36 s on 16 vCPUs (Intel Xeon).", "r²SCAN single point with exchange couplings (14 atoms, 486 k-points, spin-polarised): 97 min on 32 vCPUs (Intel Xeon).", "UppASD, classical Heisenberg Monte Carlo temperature scan with the model's ground state and spin waves (4 spins and 480 couplings per cell, supercells of some thousands of spins): 39 s on 16 vCPUs (AMD EPYC).", "UppASD, classical Heisenberg Monte Carlo temperature scan on a larger sample (a supercell of some tens of thousands of spins): 2.6 min on 16 vCPUs (AMD EPYC).", "Together these used 53 vCPU-hours."]}}